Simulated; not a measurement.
{"formula": "Ca4RhSb", "space_group": "C2/c", "property": "relaxed structure and formation energy", "method": {"name": "r²SCAN", "program": "dft", "known_error": "On alloys and other crystals with few anions or none in our tests, it missed measured formation enthalpies by 0.05 eV per atom and volumes by 1.5% on average. Its competing phases and elements may have used any of our builds. Put on one zero, their energies agreed within 0.13 meV per atom in nine of ten, but about one magnetic run in fifty ended in another state."}, "notes": ["A learned potential took the relaxation's first steps, and DFT finished it. No distortion of lower symmetry was looked for, except any that an order of spins or orbitals brings, so the crystal may be unstable against one.", "The values with spin–orbit coupling rest on a further run, with no atom moved and the spins started along c. All the others leave it out.", "The hull is built from a list of measured and predicted phases of these elements, in the same method. Most of those were relaxed by a learned potential and then loosely by DFT, which in a few left the potential's cell as it was.", "In our tests the cohesive energies of 22 transition metals missed by 0.4 eV per atom on average, and a compound carries its elements' errors in proportion.", "The states at the Fermi level are averaged over about 0.1 eV.", "A label such as Ca1 counts that element's sites, in the structure's order.", "The formation energy is relative to fcc Ca, fcc Rh and rhombohedral Sb.", "Our list of phases has no other structure of this formula, so none was compared."], "caution": "Some of these results are doubtful; see the notes after them.", "values": {"formation_energy_eV_per_atom": -0.671, "energy_above_hull_meV_per_atom": 47, "cohesive_energy_eV_per_atom": 3.39, "band_gap_eV": 0.0, "states_at_fermi_level_per_eV_per_atom": 0.36, "unenhanced_sommerfeld_coefficient_mJ_per_K2_per_mol_of_atoms": 0.84, "density_g_per_cm3": 3.52, "volume_Å3_per_atom": 30.29, "magnetic_order": "ferromagnetic", "kind_of_order_is_decided_in_this_method": false, "net_moment_μB_per_formula_unit": 0.22, "formation_energy_with_spin_orbit_eV_per_atom": -0.669, "band_gap_with_spin_orbit_eV": 0.0, "states_at_fermi_level_with_spin_orbit_per_eV_per_atom": 0.36, "dimensions_of_bonding": 3, "is_polar": false, "nearest_neighbours_Å": {"Ca–Rh": 2.88, "Ca–Sb": 3.26}, "neighbours": {"Ca1": "2 Rh at 3.00 and 3.02 Å, 2 Sb at 3.26 and 3.29 Å and 8 Ca at 3.46 to 3.95 Å", "Ca2": "2 Rh at 2.88 and 2.94 Å (67° apart), 2 Sb at 3.26 and 3.29 Å and 8 Ca at 3.46 to 3.95 Å", "Rh": "8 Ca at 2.88 to 3.02 Å and 2 Rh at 3.21 Å", "Sb": "8 Ca (4 at 3.26 and 4 at 3.29 Å)"}, "lowest_mixture_of_other_formulas": [{"formula": "Ca5Rh2", "space_group": "C2/c", "share_of_atoms": 0.467, "formation_energy_eV_per_atom": -0.333, "structure_is_from": "Alexandria"}, {"formula": "Ca5Sb3", "space_group": "Pnma", "share_of_atoms": 0.4, "formation_energy_eV_per_atom": -1.194, "structure_is_from": "the Materials Project"}, {"formula": "Ca5Rh2Sb", "space_group": "I4/mcm", "share_of_atoms": 0.133, "formation_energy_eV_per_atom": -0.637, "structure_is_by_analogy": true}], "energy_above_that_mixture_meV_per_atom": 47}, "structure": {"cell": {"a": 9.408, "b": 13.867, "c": 6.427, "beta": 119.88}, "sites": [["Ca", "8f", 0.1154, 0.1706, 0.0815], ["Ca", "8f", 0.2206, 0.4406, 0.3029], ["Rh", "4e", 0, 0.0016, 0.25], ["Sb", "4e", 0, 0.6332, 0.25]], "relaxed_in": "r²SCAN", "before_relaxation": {"source": "a calculated one from the Alexandria database", "space_group": "C2/c", "cell": {"a": 9.39, "b": 13.871, "c": 6.382, "beta": 118.64}, "sites": [["Ca", "8f", 0.1148, 0.17, 0.0789], ["Ca", "8f", 0.2187, 0.4383, 0.3077], ["Rh", "4e", 0, 0.0015, 0.25], ["Sb", "4e", 0, 0.634, 0.25]]}}, "notes_on_the_results": {"notes": ["A rougher run with slight opposed spins ended close enough in energy to parallel spins that those may not be the lowest, so the kind of order isn't decided.", "DFT often gives a metal weak moments that the real one lacks, so this one's may not be real."]}, "run_times": {"relaxation_and_ground_state": ["The learned potential PET-MAD, first guess at the structure, which DFT may not use (12 atoms): 16 s on 4 vCPUs (AMD EPYC).", "r²SCAN single point, 2 runs (12 atoms): 25 s (90 k-points, light settings) and 57 s (36 k-points, spin-polarised) on 4 vCPUs (Intel Xeon).", "r²SCAN single point, 11 runs (12 atoms): from 12 s (288 k-points) to 94 s (90 k-points, spin-polarised, light settings) on 16 vCPUs, summing to 7.3 min.", "r²SCAN relaxation, 2 runs (12 atoms, 120 k-points): 12 s (4 steps) and 30 s (spin-polarised, 5 steps) on 16 vCPUs (AMD EPYC).", "r²SCAN single point with band energies (12 atoms, 288 k-points, bands at 188 k-points, spin-polarised): 86 s on 16 vCPUs (Intel Xeon).", "r²SCAN single point with density of states (12 atoms, 60 k-points, 480-point k-mesh for the density of states, spin-polarised): 22 s on 16 vCPUs (AMD EPYC).", "r²SCAN+SOC single point with density of states (12 atoms, 60 k-points, 480-point k-mesh for the density of states): 89 s on 16 vCPUs (AMD EPYC).", "Together these used 3.1 vCPU-hours."]}}